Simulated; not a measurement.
{"formula": "NaCd2ScCl8", "space_group": "P2/m", "property": "effective masses", "method": {"name": "r²SCAN+rVV10 without spin–orbit coupling or phonons, as the bare bands' conductivity masses, averaged over each edge's carriers at 300 K", "program": "The DFT code and BoltzTraP2 26.3.1", "known_error": "We have no test on bands as narrow as its holes', whose masses depend strongly on the functional, and whose real carriers often hop as small polarons, while in our tests the electrons' masses of 12 semiconductors were 8% off HSE06's."}, "notes": ["A carrier's mass is the harmonic mean over directions.", "The distance to the next band is the least at one k-point, among the states within 0.1 eV of the edge.", "Coordinates of k are in the reciprocal axes of the conventional cell.", "The remaining notes are on the crystal's structure and ground state.", "The gap of a halide in r²SCAN+rVV10 is typically 25 to 35% too narrow, by our tests."], "structure": {"cell": {"a": 5.911, "b": 7.814, "c": 6.267, "beta": 90.03}, "sites": [["Na", "1a", 0, 0, 0], ["Cd", "2l", 0.5, 0.245, 0.5], ["Sc", "1b", 0, 0.5, 0], ["Cl", "2m", 0.2629, 0, 0.3453], ["Cl", "2n", 0.2535, 0.5, 0.3319], ["Cl", "4o", 0.2366, 0.2727, 0.8419]], "relaxed_in": "r²SCAN+rVV10", "starting_structure": "a calculated one from the Alexandria database"}, "values": {"electron_mass_mₑ": 1.4, "electron_masses_by_direction_mₑ": {"at 2° from [10−1]": 1.0, "at 6° from [101]": 1.4, "along b": 2.1}, "electron_density_of_states_mass_mₑ": 1.4, "effective_density_of_conduction_states_at_300_K_per_cm3": 4.1e+19, "conduction_bottom_at": "zone-boundary point k = (0.5, 0, −0.5)", "distance_to_the_next_conduction_band_eV": 0.15, "hole_mass_mₑ": 4.9, "hole_masses_by_direction_mₑ": {"at 17° from [101]": 2.6, "along b": 7.6, "at 13° from [10−1]": 9.9}, "hole_density_of_states_mass_mₑ": 7.1, "effective_density_of_valence_states_at_300_K_per_cm3": 4.8e+20, "valence_top_at": "zone-boundary point k = (0, 0.5, 0)", "distance_to_the_next_valence_band_eV": 0.0}, "ground_state": {"method": "r²SCAN+rVV10", "program": "dft", "energy_above_hull_meV_per_atom": 26, "magnetic_order": "none"}, "run_times": {"this_property": ["r²SCAN+rVV10 single point with band energies, 5 runs (12 atoms, 36 k-points): from 6 s (bands at 261 k-points) to 18 s (bands at 294 k-points) on 16 vCPUs, summing to 59 s.", "r²SCAN+rVV10 single point with band energies (12 atoms, 36 k-points, bands at 1 k-point): 8 s on 4 vCPUs (Intel Xeon).", "BoltzTraP2, band interpolation and Boltzmann transport (12 atoms, 10 bands, 580 irreducible k-points): 6 s on 4 vCPUs (AMD EPYC).", "Together these used 17 vCPU-minutes."]}}